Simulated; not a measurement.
{"formula": "Ca2Al2Hf2O9", "space_group": "Pbcn", "property": "point defect", "of": {"defect": "interstitial H"}, "method": {"name": "r²SCAN supercell at one k-point, searched from several starting structures in PBEsol, corrected for its size, and set against HSE06's band edges", "program": "VASP 6.6.1, with our DFT code for the band edges and the permittivity, and pydefect 0.10.1 for the correction", "known_error": "Hydrogen's levels were 0.07 eV from measured ones on average in eight semiconductors, though in wide gaps it came out deep where a shallow state is also seen; formation energies were 0.5 eV off for Schottky and Frenkel pairs, nearly all in halides, and a like calculation of neutral oxygen vacancies was 0.8 eV off."}, "notes": ["Charges from +1 to −3 were calculated, in a supercell of 120 atoms whose images lie 10.6 Å apart. There, at one mean-value k-point, away from Γ, VASP relaxed 17 defect structures with PBEsol, and then, with r²SCAN, the best at each charge that the defect held. A relaxation stops, often at its first step in the second functional, once it is predicted to gain under 4 meV more in the first or 8 meV in the second, and that gain is counted. One that runs out of steps may have up to 50 meV left. The size correction (after Kumagai and Oba) uses a static permittivity of 10.1 to 13.8 by axis.", "A charge more negative than −1 would be unusual for this defect, and isn't counted. Its last electrons may be trapped on the host's atoms beside it. Whether a charge more negative than −1 is stable isn't known, since that turns on an energy that this method can't give.", "Only its likeliest places were calculated, so a lower one may have been missed. Only the nearest neighbours are listed, so longer bonds may be left out. HSE06 often makes so wide a gap too narrow, by a few tenths of an eV or, in the widest, by over 2 eV, so levels may lie further from one edge or both than is given, and one just inside the true gap may be missed. The edges' error also passes into the formation energies of charged states, and of those with a shallow or localised carrier.", "The remaining notes are on the crystal's structure and ground state.", "The gap in r²SCAN is typically 20 to 30% too narrow, by our tests."], "caution": "Some of these results are doubtful; see the notes after them.", "values": {"host_band_gap_eV": 6.84, "stable_charges": [1, -1], "further_charges_may_be_stable": true, "transition_levels": [{"charges": "+1/-1", "above_valence_band_eV": 4.37, "below_conduction_band_eV": 2.47}], "formation_energy_with_fermi_level_at_valence_band_top_eV": {"+1": -2.24, "-1": 6.5}, "formation_energy_with_fermi_level_in_mid_gap_eV": 1.18, "growth_for_these_energies": {"favours_the_defect": "most", "chemical_potentials_from_elements_at_0_K_eV": {"H": -0.71}, "in_equilibrium_with": ["H₂ gas at 1000 K and 1 bar"]}}, "structure": {"cell": {"a": 9.074, "b": 5.53, "c": 14.904}, "sites": [["Ca", "8d", 0.0643, 0.1392, 0.1442], ["Al", "8d", 0.1586, 0.3073, 0.528], ["Hf", "8d", 0.1537, 0.3587, 0.8326], ["O", "4c", 0, 0.4816, 0.25], ["O", "8d", 0.0125, 0.2318, 0.9266], ["O", "8d", 0.1636, 0.3108, 0.4095], ["O", "8d", 0.1645, 0.0309, 0.7724], ["O", "8d", 0.2279, 0.4227, 0.0723]], "relaxed_in": "r²SCAN", "starting_structure": "a guess, made by putting other elements into another crystal's structure, and relaxing or resizing it with learned potentials"}, "ground_state": {"method": "r²SCAN", "program": "our DFT code", "energy_above_hull_meV_per_atom": 0, "magnetic_order": "none"}, "notes_on_the_results": {"notes": ["Aligned by the mean electrostatic potential, HSE06's valence-band top lies 0.75 eV below r²SCAN's, and its conduction-band bottom 0.37 eV above r²SCAN's, whose gap is 5.72 eV with the supercell's settings. These values leave out spin–orbit coupling, which hardly changes the ground state's gap. Unless it is said below, a deep level stays put while those edges move, so its depth changes by that edge's shift.", "The level (+1/−1) takes more than one electron at once (negative U), and there the charge 0 lies 1.16 eV higher.", "At a charge of +1, it has 1 O at 0.98 Å. At a charge of −1, it has 2 Hf at 2.03 Å, 3 O at 2.15 to 2.30 Å and 1 Ca at 2.27 Å. At a charge of −2, with one unpaired electron and 76% of the atoms' spin on two Hf, it has 2 Hf at 2.01 to 2.05 Å, 3 O at 2.24 to 2.30 Å, 1 Al at 2.37 Å and 1 Ca at 2.40 Å.", "The following capture's numbers are only for information, and aren't settled, since the energy of one of its two charges isn't. At a charge of −2 the defect can capture a hole from the valence-band top, which frees 6.58 eV. The atoms then move, by 2.8 amu^½ Å in mass-weighted distance, and give 1.27 eV to phonons, so the emission peaks at 5.31 eV. Of that relaxation, 0.34 eV is the correction for the cell's size, mostly for the ions' polarisation beyond it. The motion and its forces are only those within the cell. By the forces that set off that motion, the phonons' mean energy is 72 meV, and so the Huang–Rhys factor is 18. That makes the band 0.71 eV wide at half its height in the cold, and 0.76 eV at 300 K. The two states' parabolas cross 5.5 eV up, which is the classical barrier to capture without light. Any error in HSE06's gap passes into these energies.", "These numbers aren't settled, and are only for information. With the Fermi level at the valence-band top, the formation energy came out at 13.08 eV at a charge of −2 and 20.01 eV at −3. Counted from the valence-band top, the runs put the level (−1/−2) at 6.58 eV.", "With the Fermi level at the valence-band top, the formation energy is 3.29 eV at a charge of 0. By these runs that charge is never stable.", "H₂ is taken as no richer than at 1000 K and 1 bar, and all else is at 0 K. Steam and hydrogen's other gaseous compounds are counted only as solids at 0 K, so in a crystal that hydrogen reduces easily the true formation energy is higher. With the Fermi level less than 2.24 eV above the valence-band top, or less than 0.34 eV below the conduction-band bottom, its energy is below zero, so it would form until it had pushed the Fermi level back."]}, "run_times": {"this_property": ["Our DFT code, HSE06 single point with band energies (60 atoms, 8 k-points, bands at 2 k-points): 2.5 min on 32 vCPUs (AMD EPYC).", "Our DFT code, r²SCAN single point with band energies (60 atoms, 30 k-points, bands at 4 k-points): 24 s on 16 vCPUs (Intel Xeon).", "Our DFT code, r²SCAN DFPT Γ-point phonons, permittivity and Born charges with their ground state (60 atoms, 12 k-points, further k-points of its own for the field's response): 6.5 min on 16 vCPUs (Intel Xeon).", "pydefect, finite-size charge corrections, 21 runs: 2 to 3 s each on 4 vCPUs (Intel Xeon), summing to 51 s.", "Its runs, timed or not, include those on the perfect crystal, and any on an element, but not those behind its hull of competing phases."]}}